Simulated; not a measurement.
{"formula": "Ti4MnPd", "space_group": "P4/mmm", "property": "relaxed structure and formation energy", "method": {"name": "r²SCAN", "program": "dft", "known_error": "On magnetic metals in our tests, it missed measured formation enthalpies by 0.08 eV per atom and volumes by 2% on average. Its competing phases and elements may have used any of our builds. Put on one zero, their energies agreed within 0.13 meV per atom in nine of ten, but about one magnetic run in fifty ended in another state."}, "notes": ["A learned potential took the relaxation's first steps, and DFT finished it. No distortion of lower symmetry was looked for, except any that an order of spins or orbitals brings, so the crystal may be unstable against one.", "The hull is built from a list of measured and predicted phases of these elements, in the same method. Most of those were relaxed by a learned potential and then loosely by DFT, which in a few left the potential's cell as it was.", "In our tests the cohesive energies of 22 transition metals missed by 0.4 eV per atom on average, and a compound carries its elements' errors in proportion.", "The states at the Fermi level are averaged over about 0.1 eV.", "A label such as Ti1 counts that element's sites, in the structure's order.", "The formation energy is relative to ω-Ti (lower in r²SCAN than its usual form), antiferromagnetic δ-Mn (lower in r²SCAN than its usual form) and fcc Pd (ferromagnetic in r²SCAN, unlike the real metal; the moments lower that metal by about 10 meV per Pd atom).", "Our list of phases has no other structure of this formula, so none was compared.", "r²SCAN can give a metal moments that are too large, or that the real one lacks, and can choose the wrong order."], "structure": {"cell": {"a": 3.124, "c": 9.611}, "sites": [["Ti", "2g", 0, 0, 0.3321], ["Ti", "2h", 0.5, 0.5, 0.1542], ["Mn", "1a", 0, 0, 0], ["Pd", "1d", 0.5, 0.5, 0.5]], "relaxed_in": "r²SCAN", "before_relaxation": {"source": "a calculated one from the Alexandria database", "space_group": "P4/mmm", "cell": {"a": 3.073, "c": 9.667}, "sites": [["Ti", "2g", 0, 0, 0.3281], ["Ti", "2h", 0.5, 0.5, 0.1473], ["Mn", "1a", 0, 0, 0], ["Pd", "1d", 0.5, 0.5, 0.5]]}}, "values": {"formation_energy_eV_per_atom": -0.229, "energy_above_hull_meV_per_atom": 45, "cohesive_energy_eV_per_atom": 4.57, "band_gap_eV": 0.0, "states_at_fermi_level_per_eV_per_atom": 1.07, "unenhanced_sommerfeld_coefficient_mJ_per_K2_per_mol_of_atoms": 2.53, "density_g_per_cm3": 6.25, "volume_Å3_per_atom": 15.64, "magnetic_order": "antiferromagnetic", "kind_of_order_is_decided_in_this_method": true, "net_moment_μB_per_formula_unit": 0.0, "dimensions_of_bonding": 3, "is_polar": false, "nearest_neighbours_Å": {"Ti–Mn": 2.66, "Ti–Pd": 2.74}, "neighbours": {"Ti1": "4 Pd at 2.74 Å, 9 Ti (4 at 2.79, 4 at 3.12 and 1 at 3.23 Å) and 1 Mn at 3.19 Å", "Ti2": "4 Mn at 2.66 Å and 9 Ti (4 at 2.79, 1 at 2.96 and 4 at 3.12 Å)", "Mn": "10 Ti (8 at 2.66 and 2 at 3.19 Å) and 4 Mn at 3.12 Å", "Pd": "8 Ti at 2.74 Å and 4 Pd at 3.12 Å"}, "lowest_mixture_of_other_formulas": [{"formula": "Ti3Mn2Pd", "space_group": "P4/mmm", "share_of_atoms": 0.5, "formation_energy_eV_per_atom": -0.32, "structure_is_from": "OQMD"}, {"formula": "Ti3Pd", "space_group": "Pm-3n", "share_of_atoms": 0.333, "formation_energy_eV_per_atom": -0.342, "structure_is_from": "the Materials Project"}, {"formula": "Ti", "share_of_atoms": 0.167}], "energy_above_that_mixture_meV_per_atom": 45}, "run_times": {"relaxation_and_ground_state": ["The learned potential PET-OMat, first guess at the structure, which DFT may not use (6 atoms): 9 s on 4 vCPUs (AMD EPYC).", "r²SCAN single point, 14 runs: from 8 s (6 atoms, 486 k-points, light settings) to 30 s (12 atoms, 242 k-points, spin-polarised, light settings) on 4 vCPUs (AMD EPYC), summing to 4.6 min.", "r²SCAN single point, 5 runs (spin-polarised): from 14 s (12 atoms, 256 k-points, light settings) to 29 s (24 atoms, 128 k-points, light settings) on 16 vCPUs (AMD EPYC), summing to 96 s.", "r²SCAN relaxation, 8 runs (spin-polarised): from 11 s (6 atoms, 384 k-points, 6 steps) to 1.7 min (24 atoms, 108 k-points, 13 steps) on 16 vCPUs (AMD EPYC), summing to 4.3 min.", "r²SCAN relaxation (6 atoms, 392 k-points, 6 steps): 18 s on 4 vCPUs (AMD EPYC).", "r²SCAN single point, 9 runs (spin-polarised, light settings): from 25 s (6 atoms, 484 k-points) to 67 s (6 atoms, 486 k-points) on 4 vCPUs (AMD EPYC), summing to 6.0 min.", "r²SCAN single point, 2 runs (12 atoms, 256 k-points, spin-polarised, light settings): 3.6 to 5.3 min each on 16 vCPUs (AMD EPYC).", "r²SCAN single point (24 atoms, 162 k-points, spin-polarised, light settings): 11 min on 32 vCPUs (AMD EPYC).", "r²SCAN single point, with its SCF unconverged (24 atoms, 162 k-points, spin-polarised, light settings): 6.4 min on 16 vCPUs (AMD EPYC).", "r²SCAN single point with band energies (12 atoms, 512 k-points, bands at 147 k-points, spin-polarised): 31 s on 16 vCPUs (AMD EPYC).", "Together these used 12 vCPU-hours."]}}